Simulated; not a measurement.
{"formula": "NbPt2", "space_group": "Immm", "property": "core-level shift in X-ray photoemission", "of": {"line": "Pt 4f", "reference": "platinum, in space group 225"}, "method": {"name": "r²SCAN without spin–orbit coupling, with a core electron lifted to the Fermi level on one atom in a supercell of 27 atoms, and the valence electrons relaxed (ΔSCF). Our own script subtracts the reference crystal's result", "program": "VASP 6.6.1", "known_error": "In our tests on 43 lines of metals it missed the measured shifts by 0.3 eV on average, and Pd's and Pt's in intermetallics were about 0.6 too high."}, "notes": ["A positive shift is a higher binding energy than the reference's. The initial-state part is from the level's depth in the ground state, and the screening part is positive where the hole is screened less well than in the reference. Satellites, vibrations and surfaces are left out.", "The level's depth is from the crystal's own cell, and the screening part from two runs of the supercell with the same settings, with the hole and without. There the hole's atom is a species of its own, and the others may have softer PAW files.", "The reference was calculated at its measured structure."], "caution": "The crystal's structure or ground state is in some doubt; see the notes after the results.", "values": {"binding_energy_from_the_fermi_level_eV": 71.79, "binding_energy_shift_eV": 0.72, "initial_state_part_eV": 0.2, "screening_part_eV": 0.52, "counted_from": "the Fermi level", "reference_counted_from": "the Fermi level"}, "structure": {"cell": {"a": 2.808, "b": 3.969, "c": 8.519}, "sites": [["Nb", "2a", 0, 0, 0], ["Pt", "4i", 0, 0, 0.3356]], "relaxed_in": "r²SCAN", "starting_structure": "a measured one from the Crystallography Open Database"}, "ground_state": {"method": "r²SCAN", "program": "our DFT code", "energy_above_hull_meV_per_atom": 0, "magnetic_order": "none"}, "notes_on_the_results": {"notes": ["The remaining notes are on the crystal's structure and ground state.", "Learned potentials relaxed some other structures of this formula and put them higher, and DFT didn't calculate them, so one may still be lower."]}, "run_times": {"this_property": ["VASP, r²SCAN ground state with its core levels, 2 runs: 17 s (1 atom, 24×24×24 k-mesh) and 2.6 min (3 atoms, 4,608 k-points) on 16 vCPUs (AMD EPYC).", "VASP, r²SCAN ΔSCF core-level binding energy from a ground state and a core-hole run, 2 runs (27 atoms): 4.8 min (4×4×4 k-mesh) and 6.1 min (72 k-points) on 16 vCPUs (AMD EPYC).", "Together these used 3.7 vCPU-hours.", "Its runs, timed or not, include those on its reference."]}}